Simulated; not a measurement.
{"formula": "NpO(AsO4)", "space_group": "C2/c", "property": "effective masses", "method": {"name": "r²SCAN without spin–orbit coupling or phonons, as the bare bands' conductivity masses, averaged over each edge's carriers at 300 K", "program": "The DFT code and BoltzTraP2 26.3.1"}, "notes": ["A carrier's mass is the harmonic mean over directions.", "The distance to the next band is the least at one k-point, among the states within 0.1 eV of the edge.", "The moments are held in their order, which a real crystal may have lost at 300 K. Another order, even of nearly the same energy, can halve or double a heavy mass.", "Values are capped at 50 mₑ. A heavier mass is only rough, and the interpolation's noise can make it far too light.", "In reality an actinide's 5f bands are much changed by spin–orbit coupling and by correlation, which are left out, so the figures for any edge that is made of them are only a rough guide.", "The remaining notes are on the crystal's structure and ground state.", "A partly filled 5f shell has several states in r²SCAN, and a calculation can end in one that is up to 0.1 eV per atom above the lowest, with another gap and another ranking of the magnetic orders.", "The ground state's moments on neptunium are the spins alone, without the orbital moments that spin–orbit coupling brings. The real moments on neptunium, and their order, may be quite different, or they may vanish.", "r²SCAN puts the filled 5f levels of neptunium too high and the empty ones too low, so the real gap may be much wider than r²SCAN's, as it was by 1.5 to 2 eV in our tests of three dioxides.", "With spin–orbit coupling a gap in r²SCAN is usually too narrow, so it needn't be nearer the real one than the gap without.", "r²SCAN can choose the wrong magnetic order, or give one to a crystal that really has none."], "caution": "Some of these results are doubtful; see the notes after them.", "structure": {"cell": {"a": 8.258, "b": 7.882, "c": 8.01, "beta": 120.48}, "sites": [["Np", "4a", 0, 0, 0], ["As", "4e", 0, 0.3877, 0.25], ["O", "4e", 0, 0.944, 0.25], ["O", "8f", -0.0123, 0.2638, 0.0708], ["O", "8f", 0.1922, 0.5105, 0.3427]], "relaxed_in": "r²SCAN", "starting_structure": "a calculated one from the Alexandria database"}, "values": {"electron_mass_mₑ": 4.9, "electron_masses_by_direction_mₑ": {"along c": 2.1, "normal to the bc plane": 7.8, "along b": "over 50"}, "electron_density_of_states_mass_mₑ": 11, "effective_density_of_conduction_states_at_300_K_per_cm3": 9.2e+20, "distance_to_the_next_conduction_band_of_its_spin_eV": 0.0, "hole_mass_mₑ": 10, "hole_masses_by_direction_mₑ": {"along [101]": 6.3, "along b": 7.2, "at 2° from [10−1]": "over 50"}, "hole_density_of_states_mass_mₑ": 9.8, "effective_density_of_valence_states_at_300_K_per_cm3": 7.6e+20, "distance_to_the_next_valence_band_of_its_spin_eV": 0.0}, "ground_state": {"method": "r²SCAN", "program": "dft", "energy_above_hull_meV_per_atom": 0, "magnetic_order": "antiferromagnetic"}, "notes_on_the_results": {"notes": ["Electrons: 2.09 mₑ along c, 7.84 normal to the bc plane and 300 along b, with a harmonic mean of 4.93. Their density-of-states mass, with all bands and valleys, is 11.0 mₑ. Two bands of one spin meet at the edge, to within 5 meV.", "Holes: 6.26 mₑ along [101], 7.16 along b and over 690 at 2° from [10−1], with a harmonic mean of 9.97. Their density-of-states mass, with all bands and valleys, is 9.76 mₑ. At the edge's own wavevector, the next band of its spin lies 0.21 eV lower. Among the states within 0.1 eV of the edge, that vertical distance falls to zero.", "The gap of these bands, 1.15 eV, is well under HSE06's, 3.30, so their edges may be other states than the real ones, or have other shapes.", "The magnetic cell is twice as large as the crystal's primitive cell. That folds the bands, so the next band can be the same one, brought from another wavevector."], "on_the_method": {"known_error": "We have no test on magnets or on bands as narrow as its electrons' and holes', whose masses depend strongly on the functional, and whose real carriers often hop as small polarons."}}, "run_times": {"this_property": ["r²SCAN single point with band energies, 6 runs (28 atoms, 96 k-points, spin-polarised): from 83 s (bands at 2 k-points) to 5.1 min (bands at 320 k-points) on 16 vCPUs (Intel Xeon), summing to 19 min.", "BoltzTraP2, band interpolation and Boltzmann transport (28 atoms, 20 bands, 399 irreducible k-points): 9 s on 4 vCPUs (AMD EPYC).", "Together these used 5.1 vCPU-hours."]}}